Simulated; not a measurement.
{"material": "amorphous Sn₅₂Zn₃₅W₁₃ oxide", "family": "amorphous oxide semiconductors", "design": {"base": "Sn", "second": "W", "second_percent": 13, "third": "Zn", "third_percent": 35, "fourth": null, "fourth_percent": 0}, "nominal_atomic_percent": {"O": 64.03, "Sn": 18.71, "W": 4.68, "Zn": 12.59}, "method": "One cell of this glass, which learned potentials quenched from the melt and DFT then relaxed. One cell's values scatter about the glass's. Springs kept the hot anions from pairing. So fast a quench leaves more disorder than a real glass has, and the composition may really crystallise or unmix. VASP then calculated the cells in r²SCAN+rVV10 at one k-point, without spin. A cell counts as relaxed if no force is over 0.15 eV/Å. A learned potential proposes how the ions follow a strain or a field, and directions in which it slides are pinned. That can leave one cell's modulus a fifth too high. The moduli are Voigt's averages, an upper bound. Neighbours are counted within 1.32 times the cation's usual distance to its three nearest anions, and their means are over the cations. The mean bond length averages each kind of bond's median. The formation energy is from the elements' crystals and molecules, whose runs had their own cutoff and k-meshes, with no correction. The electrons' responses are plain r²SCAN's. ε∞ is from our DFT code, by perturbation theory on a 3×3×3 mesh, with the cells as VASP had relaxed them. The ions' part of κ is VASP's, with Born charges from a finite field at one k-point. The spectrum is VASP's, of independent electrons on a 3×3×3 mesh, with the empty bands raised by HSE06's shift. Tauc's line is fitted where α is 30,000 to 200,000 per cm, and no gap is given where it ends well below the cells' lowest transitions. The index is at 633 nm, from our DFT code's ε∞, with that spectrum's dispersion.", "check_against_measurements": {"summary": "Against measurements on dense films and bulk glasses of oxides and oxynitrides, this method's mean error, and its root-mean-square error in a change, were: density 1% low and 5% (45 cases); Young's modulus 18% low and 21% (29 cases); index 1% high and 3% (34 cases); dielectric constant κ 3% low and 37% (76 cases); Tauc gap 13% low and 23% (31 cases, and 1 with no value). Over amorphous materials of all sorts, they were 1% high and 2% for 50 bond lengths, and 1% high and 13% for 53 coordination numbers. No formation energy or thermal conductivity was compared. Those cases had ε∞ from VASP's finite field at one k-point, so the index and κ with our DFT code's ε∞ haven't been compared with measurements.", "properties": {"density": {"bar": "met", "least_change_taken_as_resolved": "12%"}, "Young's modulus": {"bar": "missed, with an error in a change of 21% (23% among films), against a bar of 11% and 64% for predicting no change", "least_change_taken_as_resolved": "26%"}, "refractive index": {"bar": "missed, with an error in a change of 4.1% among films, against a bar of 3.5% and 19% for predicting no change", "least_change_taken_as_resolved": "7%"}, "dielectric constant κ": {"bar": "missed, with an error in a change of 37% (45% among films), against a bar of 15% and 90% for predicting no change", "least_change_taken_as_resolved": "57%"}, "mean bond length": {"bar": "missed, with an error in a change of 2.7% among films, against a bar of 2% and 22% for predicting no change", "least_change_taken_as_resolved": "4%"}, "mean coordination number": {"bar": "missed, with an error in a change of 13% (15% among films), against a bar of 10% and 69% for predicting no change", "least_change_taken_as_resolved": "17%"}}}, "atoms_in_the_cell": {"O": 66, "Sn": 19, "W": 5, "Zn": 13}, "density_g_per_cm3": 6.398, "youngs_modulus_gpa": 92.12, "mean_coordination": 5.324, "mean_bond_length_angstrom": 2.023, "formation_energy_ev_per_atom": -1.778, "static_dielectric_constant": 14.565, "refractive_index": 2.109, "tauc_gap_ev": 3.038, "bulk_modulus_gpa": 80.266, "shear_modulus_gpa": 35.195, "electronic_dielectric_constant": 4.243, "hse06_gap_between_levels_at_gamma_ev": 2.791, "failures": [], "structure_from_the_learned_potential": {"cubic_cell_side_angstrom": 11.002, "positions_angstrom": {"O": [[5.131, 0.17, 0.779], [7.692, 7.619, 1.811], [6.101, 4.327, 8.327], [6.948, 1.357, 9.498], [4.177, 5.241, 6.137], [1.481, 4.375, 5.427], [5.089, 6.897, 8.495], [1.788, 10.77, 7.091], [6.453, 10.956, 4.215], [9.56, 1.299, 2.77], [2.645, 9.575, 4.435], [10.547, 7.203, 2.306], [3.011, 2.562, 7.081], [9.61, 3.675, 4.347], [3.816, 3.72, 2.66], [3.201, 8.917, 9.221], [7.433, 6.218, 10.121], [9.038, 0.88, 5.436], [9.009, 6.126, 4.091], [10.423, 9.407, 6.853], [8.246, 9.264, 9.593], [10.41, 1.396, 10.87], [2.244, 7.761, 6.769], [10.612, 9.364, 0.156], [10.137, 4.304, 1.433], [1.895, 6.934, 1.03], [8.53, 8.571, 4.649], [0.622, 7.822, 9.196], [0.077, 2.007, 6.676], [1.379, 2.015, 3.94], [3.754, 0.541, 3.336], [7.649, 9.374, 7.027], [6.977, 2.756, 3.442], [2.144, 5.087, 8.165], [4.902, 8.437, 5.81], [4.359, 0.175, 6.21], [2.946, 9.377, 0.958], [6.745, 0.789, 7.082], [7.783, 10.781, 0.997], [0.913, 5.21, 3.047], [2.728, 2.037, 0.575], [7.62, 4.777, 1.86], [0.897, 0.329, 1.534], [7.725, 6.246, 6.478], [1.232, 2.513, 9.211], [4.89, 5.999, 1.369], [9.056, 0.526, 8.554], [3.926, 0.713, 9.013], [8.259, 2.579, 0.563], [6.064, 5.581, 4.059], [3.217, 6.811, 3.578], [0.265, 10.398, 4.465], [8.863, 4.03, 9.251], [5.28, 8.334, 0.279], [5.433, 2.904, 0.959], [1.638, 10.91, 9.955], [7.258, 3.247, 6.159], [1.537, 4.439, 0.416], [10.677, 4.993, 7.108], [5.173, 8.754, 2.937], [9.421, 9.503, 2.632], [10.909, 7.177, 5.733], [5.815, 9.979, 9.048], [10.232, 6.287, 10.951], [9.322, 7.007, 8.281], [4.189, 4.976, 10.079]], "Sn": [[4.697, 10.041, 4.432], [10.793, 5.272, 4.796], [7.167, 1.53, 5.169], [4.287, 9.988, 10.423], [5.504, 6.508, 10.478], [8.972, 7.941, 6.48], [6.686, 1.405, 0.443], [4.23, 5.114, 8.071], [9.754, 8.015, 9.999], [7.868, 5.416, 8.283], [8.815, 3.161, 2.466], [5.765, 4.364, 2.455], [1.126, 3.512, 7.28], [4.631, 6.675, 4.902], [1.77, 0.181, 3.326], [0.83, 6.598, 7.674], [3.695, 7.715, 1.875], [1.153, 9.146, 5.784], [9.848, 10.933, 1.253]], "W": [[8.992, 7.676, 2.993], [3.216, 0.795, 7.397], [1.265, 1.437, 10.66], [7.438, 10.501, 8.425], [0.541, 5.639, 1.248]], "Zn": [[7.577, 4.816, 5.076], [9.01, 2.166, 9.649], [4.149, 1.699, 1.93], [2.328, 3.723, 3.828], [6.549, 9.348, 1.603], [10.231, 0.352, 7.072], [8.622, 4.839, 0.12], [6.634, 2.55, 7.942], [4.054, 8.351, 7.625], [10.615, 1.996, 4.739], [1.58, 8.858, 10.595], [9.239, 10.453, 4.273], [3.436, 4.001, 0.556]]}}, "structure_relaxed_by_dft": {"cubic_cell_side_angstrom": 10.966, "positions_angstrom": {"O": [[5.059, 0.204, 0.751], [7.727, 7.572, 1.716], [6.042, 4.289, 8.278], [6.881, 1.312, 9.47], [4.146, 5.22, 6.077], [1.454, 4.339, 5.445], [5.027, 6.829, 8.402], [1.885, 10.68, 7.049], [6.52, 10.926, 4.199], [9.51, 1.266, 2.773], [2.681, 9.525, 4.398], [10.587, 7.191, 2.35], [3.064, 2.751, 7.171], [9.648, 3.61, 4.316], [3.829, 3.735, 2.697], [3.173, 8.748, 9.306], [7.357, 6.189, 10.043], [9.046, 0.889, 5.439], [8.964, 6.068, 4.055], [10.401, 9.363, 6.821], [8.172, 9.214, 9.583], [10.383, 1.327, 10.774], [2.217, 7.734, 6.74], [10.57, 9.337, 0.15], [10.11, 4.274, 1.439], [1.889, 6.92, 0.999], [8.485, 8.525, 4.604], [0.589, 7.81, 9.175], [0.256, 1.897, 6.651], [1.467, 1.961, 3.919], [3.804, 0.51, 3.274], [7.607, 9.336, 6.99], [6.955, 2.803, 3.494], [2.07, 5.13, 8.169], [4.878, 8.477, 5.83], [4.317, 0.42, 6.024], [2.905, 9.376, 1.072], [6.673, 0.77, 7.05], [7.726, 10.726, 0.989], [0.943, 5.166, 3.033], [2.722, 2.089, 0.621], [7.614, 4.766, 1.856], [0.878, 0.373, 1.517], [7.651, 6.253, 6.443], [1.23, 2.5, 9.207], [4.845, 5.969, 1.334], [8.985, 0.51, 8.519], [3.964, 0.696, 8.849], [8.245, 2.525, 0.584], [6.048, 5.637, 4.037], [3.194, 6.788, 3.589], [0.278, 10.349, 4.397], [8.826, 4.008, 9.229], [5.225, 8.314, 0.284], [5.448, 2.933, 0.97], [1.819, 10.874, 9.997], [7.334, 3.262, 6.197], [1.522, 4.425, 0.373], [10.576, 4.964, 7.081], [5.204, 8.692, 2.958], [9.387, 9.46, 2.606], [10.855, 7.141, 5.685], [5.739, 9.895, 9.009], [10.152, 6.27, 10.949], [9.281, 6.981, 8.241], [4.146, 4.937, 10.024]], "Sn": [[4.742, 10.038, 4.412], [10.755, 5.241, 4.772], [7.177, 1.549, 5.194], [4.195, 9.975, 10.403], [5.427, 6.506, 10.382], [8.927, 7.915, 6.441], [6.641, 1.391, 0.445], [4.15, 5.021, 8.013], [9.694, 7.984, 9.972], [7.816, 5.363, 8.218], [8.789, 3.142, 2.476], [5.758, 4.396, 2.457], [1.081, 3.524, 7.32], [4.615, 6.707, 4.918], [1.824, 0.126, 3.262], [0.767, 6.606, 7.639], [3.684, 7.691, 1.894], [1.172, 9.138, 5.746], [9.787, 10.898, 1.232]], "W": [[8.984, 7.631, 2.959], [3.193, 0.919, 7.288], [1.296, 1.424, 10.672], [7.367, 10.44, 8.402], [0.531, 5.604, 1.247]], "Zn": [[7.523, 4.812, 5.053], [8.98, 2.143, 9.618], [4.156, 1.767, 1.959], [2.348, 3.711, 3.866], [6.546, 9.265, 1.574], [10.183, 0.345, 7.06], [8.564, 4.836, 0.113], [6.566, 2.513, 7.936], [3.996, 8.327, 7.639], [10.662, 1.936, 4.712], [1.555, 8.74, 10.657], [9.165, 10.434, 4.234], [3.425, 4.058, 0.6]]}}, "run_times": ["r²SCAN response to a field in our DFT code, 4 runs (97 to 103 atoms): 29 to 33 s each on one H100."]}